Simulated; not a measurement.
{"formula": "Ti4Cu2O", "space_group": "Fd-3m", "property": "Bader charges", "method": {"name": "r²SCAN, with Bader's analysis of the density", "program": "our DFT code", "known_error": "In our tests on over 100 crystals, our DFT code's and VASP's mean charges of an element differed by 0.01 e in the median, and by about 0.3 e at most, in perchlorates, where our DFT code's match a calculation with all the electrons."}, "notes": ["A Bader charge is not an oxidation state: in a salt it's usually smaller, and in an alloy it also counts how the atoms share the space.", "Our own script averages the atoms' charges, and gives any maximum of the density on a bond between two like atoms of a non-metal or metalloid to those atoms.", "Electrons between the atoms, as in an electride, count as an atom's unless the density has a maximum there.", "The remaining notes are on the crystal's structure and ground state.", "r²SCAN can give a metal moments that are too large, or that the real one lacks, and can choose the wrong order."], "caution": "The crystal's structure or ground state is in some doubt; see the notes after the results.", "structure": {"origin_choice": 2, "cell": {"a": 11.391}, "sites": [["Ti", "16c", 0, 0, 0], ["Ti", "48f", 0.4417, 0.125, 0.125], ["Cu", "32e", 0.2089, 0.2089, 0.2089], ["O", "16d", 0.5, 0.5, 0.5]], "relaxed_in": "r²SCAN", "starting_structure": "a measured one from the Crystallography Open Database"}, "values": {"mean_charges_e": {"Ti": 1.12, "Cu": -1.49, "O": -1.48}, "mean_basin_volumes_Å3": {"Ti": 11.5, "Cu": 18.1, "O": 10.1}}, "ground_state": {"method": "r²SCAN", "program": "our DFT code", "energy_above_hull_meV_per_atom": 0, "magnetic_order": "ferromagnetic", "kind_of_order_is_decided_in_this_method": false}, "notes_on_the_results": {"notes": ["The remaining notes are on the crystal's structure and ground state.", "The magnetic order is undecided, since the lowest states are too close to rank with confidence."]}, "run_times": {"this_property": ["Our DFT code, r²SCAN single point with Bader charges (28 atoms, 6×6×6 k-mesh, spin-polarised): 23 s on 16 vCPUs (AMD EPYC)."]}}